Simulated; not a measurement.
{"formula": "Nb6Ni16Si7", "space_group": "Fm-3m", "property": "surface energy and work function", "of": {"face": "(1 0 0)", "terminations": ["4 Si, with Nb at 0.51 Å beneath it as cut", "Nb, with 4 Ni at 0.41 Å beneath it as cut"]}, "method": {"name": "r²SCAN on a slab", "program": "dft", "known_error": "In our r²SCAN tests, work functions were 0.2 eV too low on average and up to 0.7 (37 faces of 16 crystals), and five elements' mean surface energies within 21% of measurement; compounds' are untested."}, "notes": ["The slab has no spin, so any moment that Ni would take up at the face is left out.", "The surface stress is rough: in our test on one face of a metal, it went from 0.8 to 1.9 N/m with the mesh and the thickness.", "The cut breaks 25.6 Ni–Ni (2.54 to 2.58 Å), 25.6 Ni–Si (2.28 to 2.48 Å), 12.8 Nb–Ni (2.72 Å) and 12.8 Nb–Si (2.84 Å) bonds per nm², for the two new faces together.", "The slab's two sides differ, so its energy and stress are their means, and any pair of numbers is in the order of the terminations.", "The slab is bare and stoichiometric. A learned potential (PET-OMat) chose its cut and starting positions, from which r²SCAN relaxed it, with its middle held. A reconstruction may have been missed, and no other thickness was tried."], "values": {"mean_surface_energy_J_per_m2": 2.85, "work_function_eV": [4.68, 4.62], "mean_tensile_surface_stress_averaged_over_directions_N_per_m": 1.7, "outer_atoms_move_out_from_slab_middle_A": [{"Si": -0.21}, {"Nb": -0.69}]}, "structure": {"cell": {"a": 11.171}, "sites": [["Nb", "24e", 0.2953, 0, 0], ["Ni", "32f", 0.1167, 0.1167, 0.1167], ["Ni", "32f", 0.3317, 0.3317, 0.3317], ["Si", "4a", 0, 0, 0], ["Si", "24d", 0, 0.25, 0.25]], "relaxed_in": "r²SCAN", "starting_structure": "a calculated one from the Materials Project", "slab": {"atoms": 58, "thickness_A": 11.2, "surface_cell": {"a": 7.9, "b": 7.9, "gamma": 90.0}}}, "ground_state": {"method": "r²SCAN", "program": "dft", "energy_above_hull_meV_per_atom": 0, "magnetic_order": "none"}, "notes_on_the_results": {"notes": ["Another cut of this face gives 2.81 J/m², as the mean of its two sides.", "Another cut of this face gives 2.84 J/m²."]}, "run_times": {"this_property": ["The learned potential PET-OMat, first guess at the structure, which DFT may not use (29 atoms): 14 s on 4 vCPUs (Intel Xeon).", "The learned potential PET-OMat, screening and relaxations of candidate slabs, 4 runs: from 47 s (at most 112 atoms, 1 face) to 2.8 min (at most 147 atoms, 5 faces) on 16 vCPUs, summing to 5.7 min.", "r²SCAN relaxation in a fixed cell, 5 runs (cell with vacuum): from 35 s (58 atoms, 25 k-points, 4 steps) to 2.0 min (87 atoms, 20 k-points, 5 steps) on 16 vCPUs (AMD EPYC), summing to 5.6 min.", "r²SCAN single point, 8 runs: from 43 s (58 atoms, 49 k-points, cell with vacuum) to 1.9 min (29 atoms, 595 k-points) on 16 vCPUs (AMD EPYC), summing to 9.4 min.", "Together these used 5.5 vCPU-hours.", "These runs were for 5 cuts of its faces together."]}}